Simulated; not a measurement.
{"formula": "Y2ScCrS6", "space_group": "P2_1/c", "property": "surface energy and band edges", "of": {"face": "(0 1 0)", "termination": "S, with S at 0.09 Å and Y at 0.63 Å beneath it as cut"}, "method": {"name": "r²SCAN on a slab, with HSE06 for the band edges that are marked so", "program": "dft", "known_error": "Magnets with a gap are untested, and on ten faces of other crystals ionisation energies were on average 0.8 eV too low in r²SCAN and 0.4 eV off in HSE06, and up to 1.7 and 1.1 too low."}, "notes": ["The slab was started in the crystal's magnetic order, and no other was tried at the face.", "The band edges are the crystal's own, and leave out the face's states in the gap.", "The moments are sizes, for each element's outermost atoms, however deep those lie. Each is within a sphere whose radius is about 0.4 of its atom's shortest bond, so a change in that bond at the face changes the value by that alone.", "The cut breaks 10.3 Y–S (2.71 to 2.89 Å), 3.4 Cr–S (2.44 Å) and 3.4 Sc–S (2.57 Å) bonds per nm², for the two new faces together.", "The slab's atoms weren't shaken in DFT, so any distortion that orders the orbitals at the face may have been missed. In our tests with a U on six faces whose ions have a choice of orbitals, shaking lowered two surface energies, by 12 and 23%.", "The slab is bare and stoichiometric. A learned potential (PET-OMat) chose its cut and starting positions, from which r²SCAN relaxed it, with its middle held. A reconstruction may have been missed.", "The remaining notes are on the crystal's structure and ground state.", "r²SCAN can choose the wrong magnetic order, or give one to a crystal that really has none."], "caution": "The crystal's structure or ground state is in some doubt; see the notes after the results.", "structure": {"cell": {"a": 6.299, "b": 6.89, "c": 11.112, "beta": 123.37}, "sites": [["Y", "4e", 0.2931, 0.1009, 0.7538], ["Sc", "2a", 0, 0, 0], ["Cr", "2d", 0.5, 0, 0.5], ["S", "4e", 0.1251, 0.0384, 0.2591], ["S", "4e", 0.2491, 0.6801, 0.0642], ["S", "4e", 0.3929, 0.1928, 0.0634]], "relaxed_in": "r²SCAN", "starting_structure": "a calculated one from the Alexandria database", "slab": {"atoms": 120, "thickness_A": 20.7, "surface_cell": {"a": 9.28, "b": 12.6, "gamma": 88.8}}}, "values": {"surface_energy_J_per_m2": 0.88, "ionisation_energy_eV": 6.12, "electron_affinity_eV": 4.63, "ionisation_energy_hse06_eV": 6.44, "electron_affinity_hse06_eV": 4.3, "gap_at_face_eV": 1.1, "filled_surface_states_above_valence_top_eV": 0.15, "empty_surface_states_below_conduction_bottom_eV": 0.24, "tensile_surface_stress_averaged_over_directions_N_per_m": 0.6, "outer_atoms_move_out_from_slab_middle_A": {"S": -0.18}, "moment_within_spheres_of_topmost_atoms_μB": {"Cr": 2.62}, "their_moment_within_spheres_in_the_crystal_μB": {"Cr": 2.7}}, "ground_state": {"method": "r²SCAN", "program": "dft", "energy_above_hull_meV_per_atom": 18, "magnetic_order": "antiferromagnetic"}, "notes_on_the_results": {"notes": ["The remaining notes are on the crystal's structure and ground state.", "Without a U, the gap in r²SCAN of a compound with moments on an open d shell can be several times too narrow."]}, "run_times": {"this_property": ["The learned potential PET-OMat, first guess at the structure, which DFT may not use (40 atoms): 13 s on 4 vCPUs (AMD EPYC).", "The learned potential PET-OMat, screening and relaxations of candidate slabs, 5 runs: from 62 s (at most 96 atoms, 1 face) to 12 min (at most 200 atoms, 7 faces) on 16 vCPUs (AMD EPYC), summing to 22 min.", "r²SCAN relaxation in a fixed cell, 6 runs (spin-polarised, cell with vacuum): from 26 s (40 atoms, 6 k-points, 5 steps) to 3.4 min (120 atoms, 4 k-points, 5 steps) on 16 vCPUs, summing to 13 min.", "r²SCAN relaxation in a fixed cell, 2 runs (240 atoms, spin-polarised, cell with vacuum, 5 steps): 5.8 min (4 k-points) and 8.1 min (2 k-points) on 32 vCPUs.", "r²SCAN single point, 18 runs (spin-polarised): from 10 s (40 atoms, 18 k-points) to 7.6 min (160 atoms, 4 k-points, cell with vacuum) on 16 vCPUs, summing to 39 min.", "r²SCAN single point, 4 runs (spin-polarised, cell with vacuum): from 6.6 min (240 atoms, 4 k-points) to 17 min (120 atoms, 40 k-points) on 32 vCPUs (Intel Xeon), summing to 42 min.", "r²SCAN single point with band energies, 2 runs (240 atoms, 4 k-points, bands at 14 k-points, spin-polarised, cell with vacuum): 30 to 32 min each on 32 vCPUs (Intel Xeon).", "r²SCAN single point with band energies, 3 runs (spin-polarised): from 11 s (40 atoms, 12 k-points, bands at 1 k-point) to 5.4 min (80 atoms, 9 k-points, bands at 17 k-points, cell with vacuum) on 16 vCPUs, summing to 10 min.", "HSE06 single point with band energies (40 atoms, 12 k-points, bands at 3 k-points, spin-polarised): 3.5 min on 32 vCPUs (Intel Xeon).", "HSE06 single point, 3 runs (spin-polarised, cell with vacuum): from 3.3 min (40 atoms, 4 k-points) to 6.3 min (160 atoms, 1 k-point) on 16 vCPUs, summing to 14 min.", "HSE06 single point, out of memory (160 atoms, 2 k-points, spin-polarised, cell with vacuum): 13 s on 16 vCPUs (AMD EPYC).", "Together these used 91 vCPU-hours.", "These runs were for 6 cuts of its faces together."]}}